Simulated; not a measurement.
{"formula": "Sr2CuO2Br", "space_group": "R-3m", "property": "orbital make-up of the electronic states", "method": {"name": "r²SCAN, with Löwdin's projections of the states", "program": "our DFT code", "known_error": "In our tests on 61 crystals, our DFT code and VASP agreed within 0.05 eV on a centre and 1 point on a share nine times in ten, but another choice of orbitals often changes a share by 10 to 60% of itself, and typically moves a centre by 0.1 eV, or by 0.3 for an early metal's d and 0.7 for a metal's p."}, "notes": ["Our DFT code projects the states on free atoms' orbitals, made orthogonal by Löwdin's method, and our own script averages over energy, so counts and shares are approximate.", "A shell's centre is the mean energy of the middle 80% of its filled states, over all its element's atoms, and its marks are the means around their 10% and 90% points. Its count includes its share of the bonds, so a formally empty shell has one too.", "What a shell has below the lowest energy that is counted, as in the 2s bands of N, O and F, is left out, so its count can be short.", "Energies are from the valence-band top, and states are counted down to −12 eV. A shell may have gaps between its marks, so its centre is a mean and needn't be a level. Weight in a distant band can pull a mark far out, and the centre too.", "The shares of the highest filled and the lowest empty state are means over any states that are degenerate with them. Those within 0.3 eV can differ, since a flatter band nearby can outweigh that state.", "The rest of the states lies in shells that aren't named, such as most elements' outer s, or in no orbital, as between the atoms. At the lowest empty state it is so large that the named shells are a poor description. Most metals' empty p shells aren't projected on, so their neighbours' counts and shares take in part of that weight.", "The empty d shell of Sr is projected on for the shares, and not for the counts.", "The d shell of Sr is wide enough to take in part of the neighbours' states, so its weight in the filled states can be too high.", "These states are calculated without spin–orbit coupling, which would split Br 4p.", "The remaining notes are on the crystal's structure and ground state.", "r²SCAN puts Cu's and Ag's filled d levels too high, so such a compound's gap is typically 0.8 to 1.5 eV too narrow, and can close."], "values": {"filled_shells": {"Cu 3d": {"electrons_per_atom": 9.5, "centre_eV": -1.21, "lower_mark_eV": -3.3, "upper_mark_eV": -0.1}, "O 2p": {"electrons_per_atom": 5.3, "centre_eV": -2.61, "lower_mark_eV": -4.1, "upper_mark_eV": -0.5}, "Br 4p": {"electrons_per_atom": 5.7, "centre_eV": -3.42, "lower_mark_eV": -4.1, "upper_mark_eV": -2.6}}, "shares_within_0.3_eV_of_the_valence_band_top_percent": {"Cu 3d": 60, "O 2p": 33, "Sr 4d": 4, "the rest": 2}, "shares_within_0.3_eV_of_the_conduction_band_bottom_percent": {"Sr 4d": 45, "O 2p": 11, "Cu 3d": 5, "Br 4p": 2, "the rest": 37}, "shares_of_the_highest_filled_state_percent": {"Cu 3d": 57, "O 2p": 39, "Sr 4d": 2, "the rest": 2}, "shares_of_the_lowest_empty_state_percent": {"Cu 3d": 21, "O 2p": 9, "the rest": 69}}, "structure": {"cell": {"a": 4.043, "c": 28.322}, "sites": [["Sr", "6c", 0, 0, 0.2475], ["Cu", "3a", 0, 0, 0], ["O", "6c", 0, 0, 0.0633], ["Br", "3b", 0, 0, 0.5]], "relaxed_in": "r²SCAN", "starting_structure": "a measured one from the Crystallography Open Database"}, "ground_state": {"method": "r²SCAN", "program": "our DFT code", "energy_above_hull_meV_per_atom": 0, "magnetic_order": "none"}, "run_times": {"this_property": ["Our DFT code, r²SCAN single point with density of states, 2 runs (6 atoms, 7×7×7 k-mesh, 16×16×16 k-mesh for the density of states): 12 to 14 s each on 16 vCPUs (AMD EPYC).", "Of these, the runs added for the analysis of the shells (methods run: r²SCAN) used 3.2 vCPU-minutes.", "Of these, the runs added for the analysis of the band edges (methods run: r²SCAN) used 3.7 vCPU-minutes.", "A calculation may also rest on runs that weren't added for it."]}}